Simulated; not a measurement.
{"formula": "Ba3Pd2Sb4", "space_group": "C2/m", "property": "plasma frequency and Fermi velocity", "method": {"name": "r²SCAN+rVV10", "program": "The DFT code and BoltzTraP2 26.3.1", "known_error": "In our tests on 28 metals, its plasma frequencies missed the measured ones by 13% in the median and were mostly too high, most of all in the magnets Fe and FeSn, at 1.7 and 2.6 times the measured."}, "notes": ["BoltzTraP2 interpolated the bands from 573 irreducible k-points. The sums over the Fermi surface are at 300 K, without spin–orbit coupling. The plasma frequency is Drude's, unscreened. All electrons are taken to have one mean free path λ, which isn't calculated. Correlations that make electrons heavier are left out."], "structure": {"cell": {"a": 12.696, "b": 4.796, "c": 9.499, "beta": 109.98}, "sites": [["Ba", "2a", 0, 0, 0], ["Ba", "4i", 0.3883, 0, 0.3237], ["Pd", "4i", 0.3125, 0, 0.6601], ["Sb", "4i", 0.1249, 0, 0.4007], ["Sb", "4i", 0.2806, 0, 0.9235]], "relaxed_in": "r²SCAN+rVV10", "starting_structure": "a calculated one from the Alexandria database"}, "values": {"plasma_frequency_eV": 2.4, "rms_fermi_velocity_1e5_m_per_s": 4.1, "resistivity_times_mean_free_path_1e-16_ohm_m2": 36.3, "lowest_plasma_frequency_eV": 1.61, "highest_plasma_frequency_eV": 3.15, "resistivity_times_mean_free_path_along_best_axis_1e-16_ohm_m2": 22.5, "resistivity_times_mean_free_path_along_worst_axis_1e-16_ohm_m2": 75.8}, "ground_state": {"method": "r²SCAN+rVV10", "program": "dft", "energy_above_hull_meV_per_atom": 60, "magnetic_order": "none"}, "notes_on_the_results": {"notes": ["The plasma frequency is 3.15 eV along b, 2.19 at 10° from c and 1.61 at 10° from the normal to the bc plane, with a root mean square of 2.40. On their own k-mesh, these sums have 0.40 states per eV and atom at the Fermi level.", "The resistivity times λ is 22.5 × 10⁻¹⁶ Ω m² along b, 40.3 at 12° from c and 75.8 at 12° from the normal to the bc plane, with a harmonic mean of 36.3.", "The remaining notes are on the crystal's structure and ground state.", "Another structure of this formula, one from Alexandria in space group C2/m too but with its atoms arranged differently, lies 47 meV per atom below the crystal."]}, "run_times": {"this_property": ["r²SCAN+rVV10 single point with band energies, 5 runs (9 atoms, 192 k-points): from 18 s (bands at 224 k-points) to 35 s (bands at 573 k-points) on 16 vCPUs (Intel Xeon), summing to 2.1 min.", "BoltzTraP2, band interpolation and Boltzmann transport, 3 runs (9 atoms, 5 bands): from 3 s (86 irreducible k-points) to 4 s (573 irreducible k-points) on 4 vCPUs (AMD EPYC), summing to 10 s.", "Together these used 35 vCPU-minutes."]}}